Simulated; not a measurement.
{"material": "amorphous Si₀.₈In₀.₂O₁.₁₆N₀.₅ on GaN", "family": "amorphous insulators on GaN and silicon carbide", "design": {"channel": "GaN", "host": "Si", "guest": "In", "share": 0.2, "nitrogen": 0.3}, "what": "one periodic stack of amorphous Si₀.₈In₀.₂O₁.₁₆N₀.₅ and GaN(0001), with two interfaces", "formula": "Ga120In10H18N148O62Si40", "method": "Quenched from the melt with the learned potential PET-MAD, and partly relaxed in r²SCAN with the channel's inner planes held. The barriers use this stack's line-up, HSE06 edges for the channel, and dielectric-dependent PBE0 edges for the vibrating glass. The channel is two mirrored halves, whose backs are capped with hydrogen and face each other across a gap.", "check_against_measurements": {"summary": "Barriers for holes were compared with 18 photoemission values from three groups, mostly of simple oxides on GaN. A change of insulator within one group's values was 0.63 eV off, against 1.03 eV for predicting no change, but among the metal oxides alone it was hardly better than predicting no change. Barriers for electrons failed the same check (1.6 eV off, no better than no change), and oxynitrides, the interface's own dipole and the other properties are unchecked.", "properties": {"barrier for holes": {"bar": "missed, with an error in a change of 0.63 eV, where 0.5 was allowed and predicting no change gives 1.03", "least_change_taken_as_resolved": "0.65 eV"}}, "failed": {"barrier for electrons": "an error in a change of 1.63 eV, against a bar of 0.50 and 1.60 for predicting no change"}}, "known_limit": "Against 12 measured cases on GaN and SiC, ten of this method's conduction edges were within about 0.8 eV, as often high as low. MgO's was about 3 eV too low, and that of an oxide of Al and Ti 1.5 eV too high. So a change in the barrier for electrons between insulators was no better than predicting none.", "caveats": ["By our own rule, a cell is partly crystallised if its cations' strongest Bragg peak is over half a perfect crystal's. Glassy ones have 0.15 to 0.4 of it, and some lie between.", "The hybrid's gaps of these glasses can miss those of real films by about 2 eV either way. Silica's is 9.9 eV against a measured 8.9 (Afanas'ev and Stesmans, 2000), and MgO's barriers on GaN are 2.3 eV for holes and 0.1 for electrons, against a measured 1.2 and 2.8 (Supardan and colleagues, 2019)."], "against_photoemission": "This very pair wasn't compared. In the check's SiO₂ on GaN, the barrier for holes is within 0.1 eV of the median of 2 series of measurements (whose values span 1.2 eV). Nitrogen moves the valence edge, and this design may miss by another amount.", "quench_ps": 13.8, "partly_crystallised": false, "strongest_bragg_peak_of_the_cations": 0.182, "barriers_ev": {"electrons": 1.177, "holes": 0.923}, "r2scan_gap_at_one_k_point_ev": 1.651, "largest_force_left_ev_angstrom": 0.124, "structure_from_learned_potential": {"lattice_angstrom": [[9.567, 5.524, 0.0], [-9.567, 5.524, 0.0], [0.0, 0.0, 48.356]], "sites_fractional": [["Ga", 0.0102, 0.5257, 0.5821], ["Ga", 0.1605, 0.8222, 0.5812], ["Ga", 0.9996, 0.0041, 0.5789], ["Ga", 0.1672, 0.3391, 0.5806], ["Ga", 0.3453, 0.6726, 0.5804], ["Ga", 0.3314, 0.1639, 0.5795], ["Ga", 0.5053, 0.5042, 0.5736], ["Ga", 0.6711, 0.8408, 0.5778], ["Ga", 0.4984, 0.0003, 0.5777], ["Ga", 0.665, 0.3342, 0.5825], ["Ga", 0.8538, 0.6762, 0.5859], ["Ga", 0.8407, 0.1874, 0.58], ["N", 0.1829, 0.6713, 0.5652], ["N", 0.3266, 0.9959, 0.5669], ["N", 0.1676, 0.172, 0.5677], ["N", 0.3361, 0.5001, 0.5664], ["N", 0.5055, 0.8361, 0.5654], ["N", 0.4988, 0.3331, 0.5667], ["N", 0.6737, 0.6717, 0.5677], ["N", 0.8354, 0.013, 0.567], ["N", 0.6665, 0.1708, 0.5672], ["N", 0.831, 0.5025, 0.5692], ["N", 0.0024, 0.8395, 0.5666], ["N", 0.0091, 0.3507, 0.5666], ["Ga", 0.1683, 0.6668, 0.5261], ["Ga", 0.331, 0.998, 0.5266], ["Ga", 0.1667, 0.1676, 0.5267], ["Ga", 0.3319, 0.5, 0.5259], ["Ga", 0.4998, 0.8327, 0.5257], ["Ga", 0.5003, 0.3319, 0.5259], ["Ga", 0.6701, 0.6687, 0.5265], ["Ga", 0.8339, 0.0025, 0.5264], ["Ga", 0.6672, 0.1676, 0.5267], ["Ga", 0.8331, 0.5008, 0.528], ["Ga", 1.0, 0.8331, 0.5269], ["Ga", 0.0017, 0.3366, 0.5267], ["N", 0.0, 0.5, 0.5133], ["N", 0.1667, 0.8333, 0.5133], ["N", 0.0, 0.0, 0.5133], ["N", 0.1667, 0.3333, 0.5133], ["N", 0.3333, 0.6667, 0.5133], ["N", 0.3333, 0.1667, 0.5133], ["N", 0.5, 0.5, 0.5133], ["N", 0.6667, 0.8333, 0.5133], ["N", 0.5, 0.0, 0.5133], ["N", 0.6667, 0.3333, 0.5133], ["N", 0.8333, 0.6667, 0.5133], ["N", 0.8333, 0.1667, 0.5133], ["Ga", 0.0, 0.5, 0.4728], ["Ga", 0.1667, 0.8333, 0.4728], ["Ga", 0.0, 0.0, 0.4728], ["Ga", 0.1667, 0.3333, 0.4728], ["Ga", 0.3333, 0.6667, 0.4728], ["Ga", 0.3333, 0.1667, 0.4728], ["Ga", 0.5, 0.5, 0.4728], ["Ga", 0.6667, 0.8333, 0.4728], ["Ga", 0.5, 0.0, 0.4728], ["Ga", 0.6667, 0.3333, 0.4728], ["Ga", 0.8333, 0.6667, 0.4728], ["Ga", 0.8333, 0.1667, 0.4728], ["N", 0.1667, 0.6667, 0.4596], ["N", 0.3333, 1.0, 0.4596], ["N", 0.1667, 0.1667, 0.4596], ["N", 0.3333, 0.5, 0.4596], ["N", 0.5, 0.8333, 0.4596], ["N", 0.5, 0.3333, 0.4596], ["N", 0.6667, 0.6667, 0.4596], ["N", 0.8333, 1.0, 0.4596], ["N", 0.6667, 0.1667, 0.4596], ["N", 0.8333, 0.5, 0.4596], ["N", 0.0, 0.8333, 0.4596], ["N", 1.0, 0.3333, 0.4596], ["Ga", 0.1667, 0.6667, 0.4191], ["Ga", 0.3333, 1.0, 0.4191], ["Ga", 0.1667, 0.1667, 0.4191], ["Ga", 0.3333, 0.5, 0.4191], ["Ga", 0.5, 0.8333, 0.4191], ["Ga", 0.5, 0.3333, 0.4191], ["Ga", 0.6667, 0.6667, 0.4191], ["Ga", 0.8333, 1.0, 0.4191], ["Ga", 0.6667, 0.1667, 0.4191], ["Ga", 0.8333, 0.5, 0.4191], ["Ga", 0.0, 0.8333, 0.4191], ["Ga", 1.0, 0.3333, 0.4191], ["N", 0.0, 0.5, 0.4059], ["N", 0.1667, 0.8333, 0.4059], ["N", 0.0, 0.0, 0.4059], ["N", 0.1667, 0.3333, 0.4059], ["N", 0.3333, 0.6667, 0.4059], ["N", 0.3333, 0.1667, 0.4059], ["N", 0.5, 0.5, 0.4059], ["N", 0.6667, 0.8333, 0.4059], ["N", 0.5, 0.0, 0.4059], ["N", 0.6667, 0.3333, 0.4059], ["N", 0.8333, 0.6667, 0.4059], ["N", 0.8333, 0.1667, 0.4059], ["Ga", 0.0, 0.5, 0.3654], ["Ga", 0.1667, 0.8333, 0.3654], ["Ga", 0.0, 0.0, 0.3654], ["Ga", 0.1667, 0.3333, 0.3654], ["Ga", 0.3333, 0.6667, 0.3654], ["Ga", 0.3333, 0.1667, 0.3654], ["Ga", 0.5, 0.5, 0.3654], ["Ga", 0.6667, 0.8333, 0.3654], ["Ga", 0.5, 0.0, 0.3654], ["Ga", 0.6667, 0.3333, 0.3654], ["Ga", 0.8333, 0.6667, 0.3654], ["Ga", 0.8333, 0.1667, 0.3654], ["N", 0.1667, 0.6667, 0.3522], ["N", 0.3333, 1.0, 0.3522], ["N", 0.1667, 0.1667, 0.3522], ["N", 0.3333, 0.5, 0.3522], ["N", 0.5, 0.8333, 0.3522], ["N", 0.5, 0.3333, 0.3522], ["N", 0.6667, 0.6667, 0.3522], ["N", 0.8333, 1.0, 0.3522], ["N", 0.6667, 0.1667, 0.3522], ["N", 0.8333, 0.5, 0.3522], ["N", 0.0, 0.8333, 0.3522], ["N", 1.0, 0.3333, 0.3522], ["H", 0.3333, 1.0, 0.3311], ["H", 0.1667, 0.1667, 0.3311], ["H", 0.3333, 0.5, 0.3311], ["H", 0.5, 0.8333, 0.3311], ["H", 0.6667, 0.6667, 0.3311], ["H", 0.6667, 0.1667, 0.3311], ["H", 0.8333, 0.5, 0.3311], ["H", 0.0, 0.8333, 0.3311], ["H", 1.0, 0.3333, 0.3311], ["Ga", 0.0038, 0.4868, 0.9971], ["Ga", 0.1672, 0.8208, 0.9972], ["Ga", 0.0143, 0.0041, 0.0017], ["Ga", 0.1712, 0.3317, 0.0001], ["Ga", 0.3331, 0.6635, 0.9978], ["Ga", 0.344, 0.1747, 0.0008], ["Ga", 0.5081, 0.5051, 0.9999], ["Ga", 0.6729, 0.8273, 0.9961], ["Ga", 0.4853, 0.9825, 0.0019], ["Ga", 0.6685, 0.3298, 0.002], ["Ga", 0.8469, 0.6715, 0.0033], ["Ga", 0.8262, 0.1546, 0.0004], ["N", 0.1628, 0.6551, 0.0124], ["N", 0.3277, 0.9992, 0.0132], ["N", 0.1738, 0.1697, 0.0145], ["N", 0.3383, 0.499, 0.0133], ["N", 0.5069, 0.8261, 0.0123], ["N", 0.5085, 0.3393, 0.0151], ["N", 0.6782, 0.6706, 0.0133], ["N", 0.8388, 0.9938, 0.0115], ["N", 0.6594, 0.1562, 0.0131], ["N", 0.8425, 0.4993, 0.0115], ["N", 0.0086, 0.8373, 0.0146], ["N", 0.9958, 0.3225, 0.0125], ["Ga", 0.1663, 0.6652, 0.0528], ["Ga", 0.3317, 0.0001, 0.0536], ["Ga", 0.1681, 0.1678, 0.0542], ["Ga", 0.3342, 0.5001, 0.0532], ["Ga", 0.501, 0.8312, 0.0531], ["Ga", 0.5005, 0.3344, 0.0544], ["Ga", 0.6674, 0.6677, 0.0537], ["Ga", 0.8334, 0.9981, 0.053], ["Ga", 0.6653, 0.1649, 0.0538], ["Ga", 0.8353, 0.4998, 0.0536], ["Ga", 0.0022, 0.8348, 0.0545], ["Ga", 0.9999, 0.3325, 0.0533], ["N", 0.0, 0.5, 0.0669], ["N", 0.1667, 0.8333, 0.0669], ["N", 0.0, 0.0, 0.0669], ["N", 0.1667, 0.3333, 0.0669], ["N", 0.3333, 0.6667, 0.0669], ["N", 0.3333, 0.1667, 0.0669], ["N", 0.5, 0.5, 0.0669], ["N", 0.6667, 0.8333, 0.0669], ["N", 0.5, 0.0, 0.0669], ["N", 0.6667, 0.3333, 0.0669], ["N", 0.8333, 0.6667, 0.0669], ["N", 0.8333, 0.1667, 0.0669], ["Ga", 0.0, 0.5, 0.1074], ["Ga", 0.1667, 0.8333, 0.1074], ["Ga", 0.0, 0.0, 0.1074], ["Ga", 0.1667, 0.3333, 0.1074], ["Ga", 0.3333, 0.6667, 0.1074], ["Ga", 0.3333, 0.1667, 0.1074], ["Ga", 0.5, 0.5, 0.1074], ["Ga", 0.6667, 0.8333, 0.1074], ["Ga", 0.5, 0.0, 0.1074], ["Ga", 0.6667, 0.3333, 0.1074], ["Ga", 0.8333, 0.6667, 0.1074], ["Ga", 0.8333, 0.1667, 0.1074], ["N", 0.1667, 0.6667, 0.1207], ["N", 0.3333, 1.0, 0.1207], ["N", 0.1667, 0.1667, 0.1207], ["N", 0.3333, 0.5, 0.1207], ["N", 0.5, 0.8333, 0.1207], ["N", 0.5, 0.3333, 0.1207], ["N", 0.6667, 0.6667, 0.1207], ["N", 0.8333, 1.0, 0.1207], ["N", 0.6667, 0.1667, 0.1207], ["N", 0.8333, 0.5, 0.1207], ["N", 0.0, 0.8333, 0.1207], ["N", 1.0, 0.3333, 0.1207], ["Ga", 0.1667, 0.6667, 0.1611], ["Ga", 0.3333, 1.0, 0.1611], ["Ga", 0.1667, 0.1667, 0.1611], ["Ga", 0.3333, 0.5, 0.1611], ["Ga", 0.5, 0.8333, 0.1611], ["Ga", 0.5, 0.3333, 0.1611], ["Ga", 0.6667, 0.6667, 0.1611], ["Ga", 0.8333, 1.0, 0.1611], ["Ga", 0.6667, 0.1667, 0.1611], ["Ga", 0.8333, 0.5, 0.1611], ["Ga", 0.0, 0.8333, 0.1611], ["Ga", 1.0, 0.3333, 0.1611], ["N", 0.0, 0.5, 0.1744], ["N", 0.1667, 0.8333, 0.1744], ["N", 0.0, 0.0, 0.1744], ["N", 0.1667, 0.3333, 0.1744], ["N", 0.3333, 0.6667, 0.1744], ["N", 0.3333, 0.1667, 0.1744], ["N", 0.5, 0.5, 0.1744], ["N", 0.6667, 0.8333, 0.1744], ["N", 0.5, 0.0, 0.1744], ["N", 0.6667, 0.3333, 0.1744], ["N", 0.8333, 0.6667, 0.1744], ["N", 0.8333, 0.1667, 0.1744], ["Ga", 0.0, 0.5, 0.2148], ["Ga", 0.1667, 0.8333, 0.2148], ["Ga", 0.0, 0.0, 0.2148], ["Ga", 0.1667, 0.3333, 0.2148], ["Ga", 0.3333, 0.6667, 0.2148], ["Ga", 0.3333, 0.1667, 0.2148], ["Ga", 0.5, 0.5, 0.2148], ["Ga", 0.6667, 0.8333, 0.2148], ["Ga", 0.5, 0.0, 0.2148], ["Ga", 0.6667, 0.3333, 0.2148], ["Ga", 0.8333, 0.6667, 0.2148], ["Ga", 0.8333, 0.1667, 0.2148], ["N", 0.1667, 0.6667, 0.2281], ["N", 0.3333, 1.0, 0.2281], ["N", 0.1667, 0.1667, 0.2281], ["N", 0.3333, 0.5, 0.2281], ["N", 0.5, 0.8333, 0.2281], ["N", 0.5, 0.3333, 0.2281], ["N", 0.6667, 0.6667, 0.2281], ["N", 0.8333, 1.0, 0.2281], ["N", 0.6667, 0.1667, 0.2281], ["N", 0.8333, 0.5, 0.2281], ["N", 0.0, 0.8333, 0.2281], ["N", 1.0, 0.3333, 0.2281], ["H", 0.3333, 1.0, 0.2492], ["H", 0.1667, 0.1667, 0.2492], ["H", 0.3333, 0.5, 0.2492], ["H", 0.5, 0.8333, 0.2492], ["H", 0.6667, 0.6667, 0.2492], ["H", 0.6667, 0.1667, 0.2492], ["H", 0.8333, 0.5, 0.2492], ["H", 0.0, 0.8333, 0.2492], ["H", 1.0, 0.3333, 0.2492], ["Si", 0.4668, 0.497, 0.6683], ["Si", 0.3592, 0.5424, 0.8931], ["O", 0.8165, 0.8614, 0.8819], ["O", 0.6128, 0.477, 0.8068], ["Si", 0.8294, 0.0176, 0.8816], ["Si", 0.2534, 0.5186, 0.6372], ["O", 0.0893, 0.3528, 0.7071], ["O", 0.4015, 0.3509, 0.7398], ["O", 0.064, 0.9574, 0.7894], ["Si", 0.8247, 0.3304, 0.7833], ["O", 0.2957, 0.5974, 0.9621], ["O", 0.0179, 0.6924, 0.6699], ["O", 0.5077, 0.2411, 0.7734], ["O", 0.2109, 0.7939, 0.8653], ["O", 0.4727, 0.9524, 0.8854], ["O", 0.6154, 0.313, 0.6189], ["Si", 0.1775, 0.4631, 0.9462], ["Si", 0.5541, 0.4524, 0.7247], ["Si", 0.5696, 0.318, 0.8023], ["O", 0.8371, 0.8955, 0.6627], ["O", 0.9573, 0.2411, 0.6619], ["N", 0.1576, 0.348, 0.6213], ["O", 0.7058, 0.9962, 0.8592], ["Si", 0.0951, 0.5376, 0.8175], ["Si", 0.6148, 0.6559, 0.9381], ["O", 0.5702, 0.647, 0.653], ["Si", 0.1464, 0.4089, 0.7374], ["Si", 0.3628, 0.8781, 0.9406], ["O", 0.2338, 0.5286, 0.8242], ["O", 0.4967, 0.623, 0.9139], ["O", 0.769, 0.1075, 0.9636], ["O", 0.6779, 0.8528, 0.6185], ["O", 0.5338, 0.9643, 0.9389], ["Si", 0.8769, 0.7795, 0.8993], ["Si", 0.1022, 0.6825, 0.6425], ["O", 0.1019, 0.0402, 0.9625], ["O", 0.1997, 0.1138, 0.8338], ["O", 0.0068, 0.7843, 0.8305], ["N", 0.1712, 0.8083, 0.7207], ["O", 0.1618, 0.6918, 0.8015], ["N", 0.4735, 0.1003, 0.6584], ["Si", 0.9513, 0.7999, 0.7996], ["Si", 0.8351, 0.8659, 0.6303], ["Si", 0.935, 0.2302, 0.6954], ["Si", 0.8269, 0.5934, 0.7515], ["O", 0.458, 0.2522, 0.8271], ["O", 0.2637, 0.2144, 0.7834], ["O", 0.3242, 0.8746, 0.7675], ["O", 0.2588, 0.8178, 0.6474], ["In", 0.8036, 0.3937, 0.8556], ["O", 0.8035, 0.7938, 0.8027], ["N", 0.6282, 0.3602, 0.7125], ["In", 0.9588, 0.5961, 0.9379], ["Si", 0.3163, 0.9396, 0.7353], ["O", 0.111, 0.0706, 0.6738], ["O", 0.4142, 0.802, 0.817], ["Si", 0.6038, 0.0597, 0.8654], ["Si", 0.5312, 0.7545, 0.6379], ["O", 0.8721, 0.2818, 0.6144], ["O", 0.9094, 0.0749, 0.7032], ["O", 0.3296, 0.1011, 0.8711], ["Si", 0.5346, 0.3638, 0.9525], ["O", 0.2978, 0.9662, 0.8156], ["O", 0.5054, 0.6283, 0.8231], ["O", 0.9803, 0.1387, 0.8721], ["N", 0.6656, 0.575, 0.749], ["N", 0.7894, 0.0555, 0.9138], ["Si", 0.1375, 0.1088, 0.8036], ["Si", 0.3844, 0.6597, 0.8342], ["O", 0.2178, 0.1842, 0.9163], ["O", 0.8272, 0.4433, 0.9103], ["O", 0.5161, 0.5269, 0.7002], ["N", 0.6703, 0.8179, 0.9547], ["Si", 0.9895, 0.2509, 0.7844], ["N", 0.692, 0.4871, 0.8679], ["O", 0.8232, 0.1864, 0.775], ["In", 0.8459, 0.2635, 0.928], ["N", 0.158, 0.3123, 0.9605], ["O", 0.8153, 0.721, 0.6199], ["N", 0.4356, 0.3434, 0.655], ["O", 0.2998, 0.7551, 0.9164], ["O", 0.9684, 0.0019, 0.6166], ["O", 0.7049, 0.2134, 0.879], ["O", 0.9599, 0.713, 0.8827], ["Si", 0.3101, 0.8429, 0.8007], ["N", 0.0451, 0.6826, 0.6094], ["O", 0.801, 0.4091, 0.7565], ["Si", 0.6925, 0.4741, 0.9024], ["Si", 0.1092, 0.9151, 0.9431], ["Si", 0.022, 0.7435, 0.702], ["In", 0.3956, 0.1469, 0.9107], ["Si", 0.3614, 0.2151, 0.7588], ["O", 0.0797, 0.2708, 0.7567], ["O", 0.3418, 0.846, 0.9738], ["N", 0.9452, 0.6849, 0.7749], ["N", 0.5451, 0.3519, 0.9177], ["O", 0.5188, 0.0778, 0.8403], ["N", 0.9041, 0.5839, 0.7203], ["N", 0.1004, 0.5209, 0.643], ["Si", 0.7945, 0.4018, 0.7181], ["Si", 0.2154, 0.2066, 0.9492], ["O", 0.0275, 0.1673, 0.8062], ["N", 0.2764, 0.9659, 0.9334], ["N", 0.2278, 0.5606, 0.7508], ["O", 0.3312, 0.1509, 0.6179], ["N", 0.0097, 0.4464, 0.9532], ["Si", 0.4244, 0.9379, 0.6452], ["Si", 0.3699, 0.0896, 0.8393], ["O", 0.2164, 0.4743, 0.913], ["N", 0.3706, 0.2358, 0.9631], ["N", 0.9907, 0.4015, 0.7964], ["N", 0.3472, 0.416, 0.8719], ["In", 0.6232, 0.6464, 0.7868], ["In", 0.117, 0.6629, 0.7535], ["Si", 0.688, 0.9722, 0.9417], ["O", 0.6591, 0.3353, 0.9642], ["O", 0.2945, 0.0738, 0.7415], ["In", 0.5212, 0.4696, 0.8483], ["O", 0.0005, 0.8946, 0.9187], ["N", 0.0049, 0.5457, 0.8453], ["O", 0.5096, 0.8607, 0.658], ["N", 0.7504, 0.6412, 0.9188], ["In", 0.1883, 0.2084, 0.8723], ["O", 0.9562, 0.8481, 0.7039], ["O", 0.715, 0.3128, 0.8078], ["Si", 0.3374, 0.7949, 0.8836], ["Si", 0.0457, 0.712, 0.8553], ["Si", 0.0014, 0.342, 0.6352], ["O", 0.3144, 0.4921, 0.6658], ["In", 0.2122, 0.2144, 0.6451], ["N", 0.5613, 0.525, 0.962], ["In", 0.5767, 0.157, 0.6962], ["Si", 0.9575, 0.9753, 0.6863], ["N", 0.8115, 0.2704, 0.7052], ["N", 0.3826, 0.6508, 0.6185], ["Si", 0.4786, 0.233, 0.6382], ["N", 0.3753, 0.6755, 0.8698], ["O", 0.464, 0.9918, 0.7213], ["O", 0.4692, 0.9582, 0.6134], ["N", 0.0417, 0.768, 0.9635]]}, "structure_after_r2scan": {"lattice_angstrom": [[9.567, 5.524, 0.0], [-9.567, 5.524, 0.0], [0.0, 0.0, 48.356]], "sites_fractional": [["Ga", 0.0083, 0.5267, 0.5828], ["Ga", 0.1618, 0.8222, 0.5826], ["Ga", 0.9968, 0.0016, 0.5792], ["Ga", 0.1628, 0.3364, 0.581], ["Ga", 0.3406, 0.6705, 0.581], ["Ga", 0.328, 0.1625, 0.5793], ["Ga", 0.5018, 0.5028, 0.5738], ["Ga", 0.6682, 0.8387, 0.5777], ["Ga", 0.492, 0.9969, 0.5787], ["Ga", 0.6609, 0.3317, 0.5828], ["Ga", 0.8476, 0.6744, 0.585], ["Ga", 0.8371, 0.1845, 0.5802], ["N", 0.1799, 0.6708, 0.5653], ["N", 0.3242, 0.9965, 0.5664], ["N", 0.1638, 0.1701, 0.5677], ["N", 0.3321, 0.4982, 0.5666], ["N", 0.5024, 0.8346, 0.566], ["N", 0.4962, 0.3321, 0.5668], ["N", 0.6709, 0.6705, 0.5673], ["N", 0.8327, 0.0108, 0.5671], ["N", 0.6616, 0.1669, 0.5679], ["N", 0.828, 0.5005, 0.5694], ["N", 0.0014, 0.8377, 0.567], ["N", 0.0052, 0.3493, 0.567], ["Ga", 0.1682, 0.6671, 0.5263], ["Ga", 0.3305, 0.9979, 0.5266], ["Ga", 0.1662, 0.1674, 0.5269], ["Ga", 0.3312, 0.4998, 0.5261], ["Ga", 0.4993, 0.8328, 0.5261], ["Ga", 0.4999, 0.3318, 0.5261], ["Ga", 0.6696, 0.6684, 0.5264], ["Ga", 0.8337, 0.0024, 0.5265], ["Ga", 0.6661, 0.1668, 0.5271], ["Ga", 0.8328, 0.5004, 0.5281], ["Ga", 0.0005, 0.8333, 0.5271], ["Ga", 0.0014, 0.3369, 0.527], ["N", 0.0, 0.5, 0.5133], ["N", 0.1667, 0.8333, 0.5133], ["N", 0.0, 0.0, 0.5133], ["N", 0.1667, 0.3333, 0.5133], ["N", 0.3333, 0.6667, 0.5133], ["N", 0.3333, 0.1667, 0.5133], ["N", 0.5, 0.5, 0.5133], ["N", 0.6667, 0.8333, 0.5133], ["N", 0.5, 0.0, 0.5133], ["N", 0.6667, 0.3333, 0.5133], ["N", 0.8333, 0.6667, 0.5133], ["N", 0.8333, 0.1667, 0.5133], ["Ga", 0.0, 0.5, 0.4728], ["Ga", 0.1667, 0.8333, 0.4728], ["Ga", 0.0, 0.0, 0.4728], ["Ga", 0.1667, 0.3333, 0.4728], ["Ga", 0.3333, 0.6667, 0.4728], ["Ga", 0.3333, 0.1667, 0.4728], ["Ga", 0.5, 0.5, 0.4728], ["Ga", 0.6667, 0.8333, 0.4728], ["Ga", 0.5, 0.0, 0.4728], ["Ga", 0.6667, 0.3333, 0.4728], ["Ga", 0.8333, 0.6667, 0.4728], ["Ga", 0.8333, 0.1667, 0.4728], ["N", 0.1667, 0.6667, 0.4596], ["N", 0.3333, 1.0, 0.4596], ["N", 0.1667, 0.1667, 0.4596], ["N", 0.3333, 0.5, 0.4596], ["N", 0.5, 0.8333, 0.4596], ["N", 0.5, 0.3333, 0.4596], ["N", 0.6667, 0.6667, 0.4596], ["N", 0.8333, 1.0, 0.4596], ["N", 0.6667, 0.1667, 0.4596], ["N", 0.8333, 0.5, 0.4596], ["N", 0.0, 0.8333, 0.4596], ["N", 1.0, 0.3333, 0.4596], ["Ga", 0.1667, 0.6667, 0.4191], ["Ga", 0.3333, 1.0, 0.4191], ["Ga", 0.1667, 0.1667, 0.4191], ["Ga", 0.3333, 0.5, 0.4191], ["Ga", 0.5, 0.8333, 0.4191], ["Ga", 0.5, 0.3333, 0.4191], ["Ga", 0.6667, 0.6667, 0.4191], ["Ga", 0.8333, 1.0, 0.4191], ["Ga", 0.6667, 0.1667, 0.4191], ["Ga", 0.8333, 0.5, 0.4191], ["Ga", 0.0, 0.8333, 0.4191], ["Ga", 1.0, 0.3333, 0.4191], ["N", 0.0, 0.5, 0.4059], ["N", 0.1667, 0.8333, 0.4059], ["N", 0.0, 0.0, 0.4059], ["N", 0.1667, 0.3333, 0.4059], ["N", 0.3333, 0.6667, 0.4059], ["N", 0.3333, 0.1667, 0.4059], ["N", 0.5, 0.5, 0.4059], ["N", 0.6667, 0.8333, 0.4059], ["N", 0.5, 0.0, 0.4059], ["N", 0.6667, 0.3333, 0.4059], ["N", 0.8333, 0.6667, 0.4059], ["N", 0.8333, 0.1667, 0.4059], ["Ga", 0.0, 0.5, 0.3654], ["Ga", 0.1667, 0.8333, 0.3654], ["Ga", 0.0, 0.0, 0.3654], ["Ga", 0.1667, 0.3333, 0.3654], ["Ga", 0.3333, 0.6667, 0.3654], ["Ga", 0.3333, 0.1667, 0.3654], ["Ga", 0.5, 0.5, 0.3654], ["Ga", 0.6667, 0.8333, 0.3654], ["Ga", 0.5, 0.0, 0.3654], ["Ga", 0.6667, 0.3333, 0.3654], ["Ga", 0.8333, 0.6667, 0.3654], ["Ga", 0.8333, 0.1667, 0.3654], ["N", 0.1667, 0.6667, 0.3522], ["N", 0.3333, 1.0, 0.3522], ["N", 0.1667, 0.1667, 0.3522], ["N", 0.3333, 0.5, 0.3522], ["N", 0.5, 0.8333, 0.3522], ["N", 0.5, 0.3333, 0.3522], ["N", 0.6667, 0.6667, 0.3522], ["N", 0.8333, 1.0, 0.3522], ["N", 0.6667, 0.1667, 0.3522], ["N", 0.8333, 0.5, 0.3522], ["N", 0.0, 0.8333, 0.3522], ["N", 1.0, 0.3333, 0.3522], ["H", 0.3333, 1.0, 0.3311], ["H", 0.1667, 0.1667, 0.3311], ["H", 0.3333, 0.5, 0.3311], ["H", 0.5, 0.8333, 0.3311], ["H", 0.6667, 0.6667, 0.3311], ["H", 0.6667, 0.1667, 0.3311], ["H", 0.8333, 0.5, 0.3311], ["H", 0.0, 0.8333, 0.3311], ["H", 1.0, 0.3333, 0.3311], ["Ga", 0.9963, 0.4837, 0.997], ["Ga", 0.163, 0.8188, 0.9981], ["Ga", 0.0096, 0.0033, 0.0026], ["Ga", 0.1672, 0.3306, 0.0006], ["Ga", 0.325, 0.6608, 0.9976], ["Ga", 0.3384, 0.1724, 0.0013], ["Ga", 0.5052, 0.5041, 0.0002], ["Ga", 0.6668, 0.8241, 0.996], ["Ga", 0.4847, 0.9848, 0.0024], ["Ga", 0.6641, 0.3294, 0.0018], ["Ga", 0.8514, 0.6748, 0.9995], ["Ga", 0.8211, 0.1521, 0.0005], ["N", 0.156, 0.6513, 0.013], ["N", 0.3266, 0.9989, 0.0135], ["N", 0.1704, 0.169, 0.015], ["N", 0.3353, 0.499, 0.0134], ["N", 0.5011, 0.8252, 0.0119], ["N", 0.5039, 0.3375, 0.015], ["N", 0.6789, 0.6701, 0.0124], ["N", 0.8334, 0.9916, 0.0116], ["N", 0.6575, 0.1577, 0.0137], ["N", 0.8376, 0.4988, 0.0111], ["N", 0.0077, 0.8382, 0.0149], ["N", 0.9914, 0.3206, 0.0127], ["Ga", 0.1652, 0.6644, 0.053], ["Ga", 0.3315, 0.0, 0.0538], ["Ga", 0.1677, 0.1678, 0.0545], ["Ga", 0.3339, 0.5002, 0.0533], ["Ga", 0.5002, 0.8309, 0.053], ["Ga", 0.5002, 0.3343, 0.0544], ["Ga", 0.6688, 0.6678, 0.053], ["Ga", 0.8326, 0.998, 0.0531], ["Ga", 0.6652, 0.1656, 0.054], ["Ga", 0.8351, 0.5007, 0.0529], ["Ga", 0.0013, 0.8338, 0.0544], ["Ga", 0.9991, 0.3325, 0.0533], ["N", 0.0, 0.5, 0.0669], ["N", 0.1667, 0.8333, 0.0669], ["N", 0.0, 0.0, 0.0669], ["N", 0.1667, 0.3333, 0.0669], ["N", 0.3333, 0.6667, 0.0669], ["N", 0.3333, 0.1667, 0.0669], ["N", 0.5, 0.5, 0.0669], ["N", 0.6667, 0.8333, 0.0669], ["N", 0.5, 0.0, 0.0669], ["N", 0.6667, 0.3333, 0.0669], ["N", 0.8333, 0.6667, 0.0669], ["N", 0.8333, 0.1667, 0.0669], ["Ga", 0.0, 0.5, 0.1074], ["Ga", 0.1667, 0.8333, 0.1074], ["Ga", 0.0, 0.0, 0.1074], ["Ga", 0.1667, 0.3333, 0.1074], ["Ga", 0.3333, 0.6667, 0.1074], ["Ga", 0.3333, 0.1667, 0.1074], ["Ga", 0.5, 0.5, 0.1074], ["Ga", 0.6667, 0.8333, 0.1074], ["Ga", 0.5, 0.0, 0.1074], ["Ga", 0.6667, 0.3333, 0.1074], ["Ga", 0.8333, 0.6667, 0.1074], ["Ga", 0.8333, 0.1667, 0.1074], ["N", 0.1667, 0.6667, 0.1207], ["N", 0.3333, 1.0, 0.1207], ["N", 0.1667, 0.1667, 0.1207], ["N", 0.3333, 0.5, 0.1207], ["N", 0.5, 0.8333, 0.1207], ["N", 0.5, 0.3333, 0.1207], ["N", 0.6667, 0.6667, 0.1207], ["N", 0.8333, 1.0, 0.1207], ["N", 0.6667, 0.1667, 0.1207], ["N", 0.8333, 0.5, 0.1207], ["N", 0.0, 0.8333, 0.1207], ["N", 1.0, 0.3333, 0.1207], ["Ga", 0.1667, 0.6667, 0.1611], ["Ga", 0.3333, 1.0, 0.1611], ["Ga", 0.1667, 0.1667, 0.1611], ["Ga", 0.3333, 0.5, 0.1611], ["Ga", 0.5, 0.8333, 0.1611], ["Ga", 0.5, 0.3333, 0.1611], ["Ga", 0.6667, 0.6667, 0.1611], ["Ga", 0.8333, 1.0, 0.1611], ["Ga", 0.6667, 0.1667, 0.1611], ["Ga", 0.8333, 0.5, 0.1611], ["Ga", 0.0, 0.8333, 0.1611], ["Ga", 1.0, 0.3333, 0.1611], ["N", 0.0, 0.5, 0.1744], ["N", 0.1667, 0.8333, 0.1744], ["N", 0.0, 0.0, 0.1744], ["N", 0.1667, 0.3333, 0.1744], ["N", 0.3333, 0.6667, 0.1744], ["N", 0.3333, 0.1667, 0.1744], ["N", 0.5, 0.5, 0.1744], ["N", 0.6667, 0.8333, 0.1744], ["N", 0.5, 0.0, 0.1744], ["N", 0.6667, 0.3333, 0.1744], ["N", 0.8333, 0.6667, 0.1744], ["N", 0.8333, 0.1667, 0.1744], ["Ga", 0.0, 0.5, 0.2148], ["Ga", 0.1667, 0.8333, 0.2148], ["Ga", 0.0, 0.0, 0.2148], ["Ga", 0.1667, 0.3333, 0.2148], ["Ga", 0.3333, 0.6667, 0.2148], ["Ga", 0.3333, 0.1667, 0.2148], ["Ga", 0.5, 0.5, 0.2148], ["Ga", 0.6667, 0.8333, 0.2148], ["Ga", 0.5, 0.0, 0.2148], ["Ga", 0.6667, 0.3333, 0.2148], ["Ga", 0.8333, 0.6667, 0.2148], ["Ga", 0.8333, 0.1667, 0.2148], ["N", 0.1667, 0.6667, 0.2281], ["N", 0.3333, 1.0, 0.2281], ["N", 0.1667, 0.1667, 0.2281], ["N", 0.3333, 0.5, 0.2281], ["N", 0.5, 0.8333, 0.2281], ["N", 0.5, 0.3333, 0.2281], ["N", 0.6667, 0.6667, 0.2281], ["N", 0.8333, 1.0, 0.2281], ["N", 0.6667, 0.1667, 0.2281], ["N", 0.8333, 0.5, 0.2281], ["N", 0.0, 0.8333, 0.2281], ["N", 1.0, 0.3333, 0.2281], ["H", 0.3333, 1.0, 0.2492], ["H", 0.1667, 0.1667, 0.2492], ["H", 0.3333, 0.5, 0.2492], ["H", 0.5, 0.8333, 0.2492], ["H", 0.6667, 0.6667, 0.2492], ["H", 0.6667, 0.1667, 0.2492], ["H", 0.8333, 0.5, 0.2492], ["H", 0.0, 0.8333, 0.2492], ["H", 1.0, 0.3333, 0.2492], ["Si", 0.455, 0.4866, 0.6689], ["Si", 0.3352, 0.5293, 0.8939], ["O", 0.7932, 0.8551, 0.8829], ["O", 0.5877, 0.4624, 0.8074], ["Si", 0.8044, 0.0105, 0.8823], ["Si", 0.2428, 0.5087, 0.6377], ["O", 0.07, 0.336, 0.7081], ["O", 0.3777, 0.3324, 0.74], ["O", 0.0363, 0.9387, 0.79], ["Si", 0.7976, 0.3134, 0.785], ["O", 0.2764, 0.5862, 0.9626], ["O", 0.9984, 0.6746, 0.6708], ["O", 0.4805, 0.2235, 0.7747], ["O", 0.1851, 0.7794, 0.8659], ["O", 0.4443, 0.9393, 0.8867], ["O", 0.6041, 0.304, 0.6188], ["Si", 0.1583, 0.451, 0.9469], ["Si", 0.5322, 0.4341, 0.7255], ["Si", 0.5421, 0.3026, 0.8034], ["O", 0.8252, 0.885, 0.6626], ["O", 0.944, 0.2292, 0.6626], ["N", 0.1477, 0.338, 0.6219], ["O", 0.6789, 0.9874, 0.8603], ["Si", 0.0685, 0.5221, 0.8192], ["Si", 0.5932, 0.645, 0.9383], ["O", 0.5602, 0.638, 0.6539], ["Si", 0.1211, 0.3918, 0.7388], ["Si", 0.3371, 0.8654, 0.9411], ["O", 0.2068, 0.5128, 0.8261], ["O", 0.4705, 0.6103, 0.915], ["O", 0.7446, 0.0959, 0.9647], ["O", 0.6696, 0.8425, 0.6184], ["O", 0.5086, 0.9511, 0.9396], ["Si", 0.8522, 0.7715, 0.9002], ["Si", 0.0912, 0.6712, 0.6442], ["O", 0.0839, 0.0314, 0.9637], ["O", 0.174, 0.0975, 0.8341], ["O", 0.9785, 0.7691, 0.8317], ["N", 0.1473, 0.7891, 0.7221], ["O", 0.1355, 0.6757, 0.8029], ["N", 0.4631, 0.0892, 0.6575], ["Si", 0.9231, 0.7817, 0.8005], ["Si", 0.828, 0.8587, 0.6303], ["Si", 0.9168, 0.2148, 0.6959], ["Si", 0.8019, 0.5736, 0.7527], ["O", 0.4301, 0.2389, 0.8282], ["O", 0.2353, 0.1959, 0.7834], ["O", 0.3015, 0.8583, 0.7686], ["O", 0.2466, 0.8012, 0.6525], ["In", 0.7754, 0.378, 0.8557], ["O", 0.7761, 0.7766, 0.8035], ["N", 0.6054, 0.3398, 0.7137], ["In", 0.9588, 0.5927, 0.9357], ["Si", 0.293, 0.9212, 0.7363], ["O", 0.0976, 0.0573, 0.6747], ["O", 0.3867, 0.7873, 0.8185], ["Si", 0.5738, 0.0474, 0.8664], ["Si", 0.5228, 0.7445, 0.638], ["O", 0.8623, 0.2696, 0.6149], ["O", 0.8925, 0.0598, 0.7036], ["O", 0.2984, 0.0865, 0.8721], ["Si", 0.5191, 0.353, 0.9525], ["O", 0.2693, 0.9507, 0.8162], ["O", 0.4783, 0.6133, 0.8238], ["O", 0.9556, 0.1305, 0.8724], ["N", 0.641, 0.5551, 0.75], ["N", 0.7656, 0.0505, 0.9145], ["Si", 0.1102, 0.0904, 0.8038], ["Si", 0.3582, 0.6448, 0.8352], ["O", 0.1962, 0.1726, 0.9171], ["O", 0.8082, 0.4369, 0.9109], ["O", 0.4999, 0.5127, 0.701], ["N", 0.6498, 0.808, 0.9549], ["Si", 0.9607, 0.233, 0.7859], ["N", 0.6712, 0.4789, 0.8681], ["O", 0.7938, 0.1681, 0.777], ["In", 0.8134, 0.2552, 0.9299], ["N", 0.1445, 0.3037, 0.9614], ["O", 0.8116, 0.7154, 0.6196], ["N", 0.4232, 0.3325, 0.6555], ["O", 0.2698, 0.7407, 0.9172], ["O", 0.9618, 0.9963, 0.617], ["O", 0.6722, 0.2013, 0.8801], ["O", 0.9405, 0.707, 0.8845], ["Si", 0.2836, 0.8274, 0.8017], ["N", 0.0476, 0.6811, 0.6105], ["O", 0.7768, 0.3916, 0.7578], ["Si", 0.6718, 0.4662, 0.9026], ["Si", 0.0808, 0.9016, 0.9444], ["Si", 0.0002, 0.725, 0.7029], ["In", 0.3713, 0.1332, 0.9114], ["Si", 0.336, 0.1972, 0.7593], ["O", 0.0477, 0.2527, 0.7578], ["O", 0.3176, 0.8329, 0.9741], ["N", 0.9184, 0.6652, 0.7764], ["N", 0.5258, 0.339, 0.9178], ["O", 0.4863, 0.0626, 0.8415], ["N", 0.8809, 0.5662, 0.7214], ["N", 0.0889, 0.5092, 0.6437], ["Si", 0.7729, 0.3839, 0.7186], ["Si", 0.1993, 0.1967, 0.95], ["O", 0.0003, 0.1484, 0.8072], ["N", 0.2466, 0.9495, 0.9342], ["N", 0.2028, 0.5436, 0.7521], ["O", 0.3205, 0.1451, 0.6177], ["N", 0.9921, 0.4366, 0.9539], ["Si", 0.4063, 0.9235, 0.6453], ["Si", 0.3363, 0.0749, 0.8399], ["O", 0.1921, 0.4618, 0.9136], ["N", 0.3556, 0.2239, 0.9632], ["N", 0.9629, 0.3835, 0.7984], ["N", 0.324, 0.4022, 0.873], ["In", 0.5966, 0.6307, 0.787], ["In", 0.0916, 0.6444, 0.7552], ["Si", 0.6651, 0.9621, 0.9422], ["O", 0.6432, 0.3219, 0.9639], ["O", 0.2714, 0.0558, 0.7421], ["In", 0.4976, 0.4579, 0.849], ["O", 0.9716, 0.8857, 0.9205], ["N", 0.9782, 0.5316, 0.8468], ["O", 0.5057, 0.8585, 0.6562], ["N", 0.7245, 0.6319, 0.9185], ["In", 0.1629, 0.1958, 0.873], ["O", 0.9369, 0.8323, 0.7043], ["O", 0.6879, 0.2978, 0.8094], ["Si", 0.3106, 0.7807, 0.8842], ["Si", 0.0187, 0.698, 0.8564], ["Si", 0.9911, 0.331, 0.6359], ["O", 0.3038, 0.4833, 0.6664], ["In", 0.1987, 0.2011, 0.6456], ["N", 0.5464, 0.5144, 0.9621], ["In", 0.5533, 0.1392, 0.6967], ["Si", 0.9429, 0.9618, 0.6868], ["N", 0.7916, 0.2534, 0.7057], ["N", 0.3738, 0.6398, 0.6189], ["Si", 0.4673, 0.2241, 0.6381], ["N", 0.3509, 0.6626, 0.8709], ["O", 0.4403, 0.9738, 0.7218], ["O", 0.4143, 0.9263, 0.612], ["N", 0.0085, 0.7509, 0.9648]]}, "definitions": "The barrier for holes is the channel's valence edge less the insulator's, and that for electrons is the insulator's conduction edge less the channel's. By our own rule, the glass's valence edge passes over one filled level for every 20 anions, which in oxides usually puts it 0.2 to 0.7 eV under the highest, and with nitrogen can put it further. Its conduction edge passes over up to as many empty levels that are spread over fewer than ten atoms.", "run_times": ["r²SCAN and HSE06 on the channel's crystal (4 atoms): 11 s on 16 vCPUs (Intel Xeon).", "melt, quench and vibrations of the glass with PET-MAD, 6 runs (122 atoms): 2,942 to 3,242 s each on 4 vCPUs (AMD EPYC).", "r²SCAN relaxation of the glass in the DFT code, 5 runs (122 atoms): 268 to 362 s each on 16 vCPUs (Intel Xeon).", "levels of the glass in the DFT code, once with HSE06 and twice with dielectric-dependent PBE0, 5 runs (122 atoms): 294 to 440 s each on 16 vCPUs (Intel Xeon).", "r²SCAN relaxation of the glass in the DFT code, with no result: 646 s on 16 vCPUs (Intel Xeon).", "melt and quench of the insulator on the channel with PET-MAD, 10 runs (308 atoms): 714 to 1,751 s each on 16 vCPUs (AMD EPYC, Intel Xeon).", "r²SCAN relaxation of the stack in the DFT code, 10 runs (398 atoms): 426 to 1,520 s each on 16 vCPUs (Intel Xeon)."]}